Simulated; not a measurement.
{"formula": "La2YP3", "space_group": "P-3m1", "property": "relaxed structure and formation energy", "method": {"name": "r²SCAN+rVV10", "program": "dft"}, "notes": ["A learned potential took the relaxation's first steps, and DFT finished it. No distortion of lower symmetry was looked for, except any that an order of spins or orbitals brings, so the crystal may be unstable against one.", "The hull is built from a list of measured and predicted phases of these elements, in the same method. Most of those were relaxed by a learned potential and then loosely by DFT, which in a few left the potential's cell as it was.", "In our tests the cohesive energies of 22 transition metals missed by 0.4 eV per atom on average, and a compound carries its elements' errors in proportion.", "A label such as P1 counts that element's sites, in the structure's order.", "Our list of phases has no other structure of this formula, so none was compared."], "caution": "Some of these results are doubtful; see the notes after them.", "structure": {"cell": {"a": 4.188, "c": 10.261}, "sites": [["La", "2d", "1/3", "2/3", 0.3266], ["Y", "1a", 0, 0, 0], ["P", "1b", 0, 0, 0.5], ["P", "2d", "1/3", "2/3", 0.8454]], "relaxed_in": "r²SCAN+rVV10", "before_relaxation": {"source": "a calculated one from the Open Quantum Materials Database", "space_group": "P-3m1", "cell": {"a": 4.19, "c": 10.232}, "sites": [["La", "2d", "1/3", "2/3", 0.3268], ["Y", "1a", 0, 0, 0], ["P", "1b", 0, 0, 0.5], ["P", "2d", "1/3", "2/3", 0.8449]]}}, "values": {"formation_energy_eV_per_atom": -1.826, "energy_above_hull_meV_per_atom": 15, "cohesive_energy_eV_per_atom": 5.73, "band_gap_eV": 0.0, "states_at_fermi_level_per_eV_per_atom": 0.04, "unenhanced_sommerfeld_coefficient_mJ_per_K2_per_mol_of_atoms": 0.1, "density_g_per_cm3": 4.9, "volume_Å3_per_atom": 25.97, "magnetic_order": "none", "dimensions_of_bonding": 3, "is_polar": false, "nearest_neighbours_Å": {"Y–P": 2.89, "La–P": 2.99}, "neighbours": {"La": "6 P (3 at 2.99 and 3 at 3.00 Å) [LaP₆ octahedron]", "Y": "6 P at 2.89 Å [YP₆ octahedron]", "P1": "6 La at 3.00 Å", "P2": "3 Y at 2.89 Å and 3 La at 2.99 Å"}, "lowest_mixture_of_other_formulas": [{"formula": "LaP", "space_group": "Fm-3m", "share_of_atoms": 0.667, "formation_energy_eV_per_atom": -1.819, "structure_is_from": "the Materials Project"}, {"formula": "YP", "space_group": "Fm-3m", "share_of_atoms": 0.333, "formation_energy_eV_per_atom": -1.885, "structure_is_from": "the Materials Project"}], "energy_above_that_mixture_meV_per_atom": 15}, "notes_on_the_results": {"notes": ["The states at the Fermi level are averaged over about 0.1 eV. Its bands overlap so little that this average may be what gives it most of them, so they and the Sommerfeld coefficient are only rough.", "Through its 6 P, La shares edges with 9 La and 3 Y, and corners with 3 La (La–P–La 180°) and 3 Y. Through its 6 P, Y shares edges with 6 La and 6 Y, and corners with 6 La.", "The formation energy is relative to double hcp La, hcp Y (ferromagnetic in r²SCAN+rVV10, unlike the real metal; the moments lower that metal by about 40 meV per Y atom) and black P (measured enthalpies usually start from red P or else from white P, which lies higher).", "No lower state came from starting with parallel spins.", "It has no gap, as the valence and conduction bands overlap, by at least 0.13 eV.", "Its bands, in r²SCAN+rVV10, touch or overlap only slightly, and that functional can close a real gap."], "on_the_method": {"known_error": "On compounds with a large volume per atom in our tests, it missed measured formation enthalpies by 0.06 eV per atom and volumes by 1.7% on average. Its competing phases and elements may have used any of our builds. Put on one zero, their energies agreed within 0.13 meV per atom in nine of ten, but about one magnetic run in fifty ended in another state."}}, "run_times": {"relaxation_and_ground_state": ["The learned potential PET-MAD, first guess at the structure, which DFT may not use (6 atoms): 12 s on 4 vCPUs (Intel Xeon).", "r²SCAN+rVV10 single point, 5 runs (6 atoms): from 5 s (243 k-points, light settings) to 9 s (243 k-points, spin-polarised, light settings) on 4 vCPUs (AMD EPYC), summing to 38 s.", "r²SCAN+rVV10 relaxation (6 atoms, 243 k-points, 4 steps): 7 s on 16 vCPUs (AMD EPYC).", "r²SCAN+rVV10 single point with band energies, 2 runs (6 atoms, 400 k-points): 6 s (bands at 192 k-points) and 11 s (bands at 449 k-points) on 16 vCPUs (AMD EPYC).", "r²SCAN+rVV10 single point with band energies (6 atoms, 400 k-points, bands at 8 k-points): 8 s on 4 vCPUs (AMD EPYC).", "Together these used 10 vCPU-minutes."]}}